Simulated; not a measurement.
{"formula": "Sr2ZnSbAs", "space_group": "Cmc2_1", "property": "electronic permittivity and Born charges", "method": {"name": "HSE06 perturbation theory, with the ions held, on the structure from r²SCAN+rVV10", "program": "dft", "known_error": "In our tests of HSE06 on 19 crystals without moments, the electronic permittivity was typically 2% from the measured one, and at worst 35% too low."}, "notes": ["The structure's stability wasn't tested in HSE06.", "The values leave out spin–orbit coupling."], "caution": "Some of these results are doubtful; see the notes after them.", "values": {"electronic_permittivity": null, "refractive_index": null, "principal_refractive_indices": null, "birefringence": null, "reflectance_below_the_gap": null, "electronic_polarisability_Å3_per_formula_unit": null, "electronic_permittivity_tensor": null, "born_charges_e": null}, "structure": {"cell": {"a": 4.412, "b": 18.491, "c": 7.268}, "sites": [["Sr", "4a", 0, 0.0122, 0], ["Sr", "4a", 0, 0.1946, 0.2496], ["Zn", "4a", 0, 0.3747, 0.0809], ["Sb", "4a", 0, 0.1657, 0.7494], ["As", "4a", 0, 0.428, 0.7753]], "relaxed_in": "r²SCAN+rVV10", "starting_structure": "a calculated one, made by putting other elements into a structure from the Materials Project or the Crystallography Open Database and relaxing it with the learned potential PET-OMat"}, "ground_state": {"method": "r²SCAN+rVV10", "program": "dft", "energy_above_hull_meV_per_atom": 2, "magnetic_order": "none"}, "notes_on_the_results": {"notes": ["Those differ slightly, which adds to the error of any difference between the runs, and can by itself fail a check.", "The numbers that follow are only as calculated, and are too unsure to count as results. The response to a field didn't converge with the k-points of our usual mesh, and no finer one was run.", "Electronic permittivity ε∞, with the ions held: 9.28 along a, 7.90 along b and 8.26 along c, with a mean of 8.48. Well below the gap and above the vibrations, the mean gives a refractive index of 2.913, and the birefringence is 0.236.", "Born charges in e, as means over directions: Sr1 +2.25 (principal values +2.04, +2.25 and +2.47), Sr2 +2.40 (principal values +1.99, +2.21 and +3.00), Zn +1.46 (principal values +0.33, +1.79 and +2.26), Sb −2.87 (principal values −3.29, −2.86 and −2.45), As −3.24 (principal values −3.62, −3.42 and −2.68).", "Where the gap without exact exchange is narrow or closed, as it is here, HSE06's electronic permittivity can be far off.", "The remaining notes are on the crystal's structure and ground state.", "In r²SCAN+rVV10, a gap as narrow as this crystal's is often half the real one, or less."]}, "run_times": {"this_property": ["HSE06 single point (10 atoms, 36 k-points): 58 s on 16 vCPUs (Intel Xeon).", "HSE06 DFPT permittivity and Born charges with their ground state (10 atoms, 36 k-points): 15 min on 32 vCPUs (Intel Xeon).", "r²SCAN DFPT permittivity and Born charges with their ground state (10 atoms, 36 k-points): 58 s on 16 vCPUs (AMD EPYC).", "r²SCAN DFPT permittivity and Born charges with their ground state (10 atoms, 120 k-points, 630-point k-mesh for the density and further k-points of its own for the field's response): 1.9 min on 16 vCPUs (AMD EPYC).", "Together these used 9.0 vCPU-hours."]}}